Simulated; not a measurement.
{"formula": "Sc6PS4", "space_group": "Cmcm", "property": "plasma frequency and Fermi velocity", "method": {"name": "r²SCAN", "program": "The DFT code and BoltzTraP2 26.3.1", "known_error": "In our tests on 28 metals, its plasma frequencies missed the measured ones by 13% in the median and were mostly too high, most of all in the magnets Fe and FeSn, at 1.7 and 2.6 times the measured."}, "notes": ["BoltzTraP2 interpolated the bands from 1730 irreducible k-points. The sums over the Fermi surface are at 300 K, without spin–orbit coupling. The plasma frequency is Drude's, unscreened. All electrons are taken to have one mean free path λ, which isn't calculated. Correlations that make electrons heavier are left out."], "values": {"plasma_frequency_eV": 2.26, "rms_fermi_velocity_1e5_m_per_s": 2.7, "resistivity_times_mean_free_path_1e-16_ohm_m2": 27.6, "lowest_plasma_frequency_eV": 2.1, "highest_plasma_frequency_eV": 2.37, "resistivity_times_mean_free_path_along_best_axis_1e-16_ohm_m2": 25.0, "resistivity_times_mean_free_path_along_worst_axis_1e-16_ohm_m2": 29.4}, "structure": {"cell": {"a": 3.647, "b": 11.981, "c": 18.332}, "sites": [["Sc", "4a", 0, 0, 0], ["Sc", "4c", 0, 0.1719, 0.25], ["Sc", "8f", 0, 0.2709, 0.5964], ["Sc", "8f", 0, 0.4451, 0.1667], ["P", "4c", 0, 0.8274, 0.25], ["S", "8f", 0, 0.0846, 0.1269], ["S", "8f", 0, 0.3584, 0.0394]], "relaxed_in": "r²SCAN", "starting_structure": "a calculated one from the Alexandria database"}, "ground_state": {"method": "r²SCAN", "program": "dft", "energy_above_hull_meV_per_atom": 30, "magnetic_order": "none"}, "notes_on_the_results": {"notes": ["The plasma frequency is 2.37 eV along a, 2.31 along b and 2.10 along c, with a root mean square of 2.26. On their own k-mesh, these sums have 0.49 states per eV and atom at the Fermi level.", "The resistivity times λ is 25.0 × 10⁻¹⁶ Ω m² along a, 29.0 along b and 29.4 along c, with a harmonic mean of 27.6."]}, "run_times": {"this_property": ["r²SCAN single point with band energies, 10 runs (22 atoms, 216 k-points): from 26 s (bands at 54 k-points) to 78 s (bands at 865 k-points) on 16 vCPUs (AMD EPYC), summing to 8.8 min.", "BoltzTraP2, band interpolation and Boltzmann transport, 5 runs (22 atoms, 10 bands): from 2 s (110 irreducible k-points) to 17 s (1,730 irreducible k-points) on 4 vCPUs (AMD EPYC), summing to 30 s.", "Together these used 2.4 vCPU-hours."]}}